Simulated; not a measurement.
{"formula": "LaIrAl2", "space_group": "R-3m", "property": "relaxed structure and formation energy", "method": {"name": "r²SCAN", "program": "dft", "known_error": "On alloys and other crystals with few anions or none in our tests, it missed measured formation enthalpies by 0.05 eV per atom and volumes by 1.5% on average. Its competing phases and elements may have used any of our builds. Put on one zero, their energies agreed within 0.13 meV per atom in nine of ten, but about one magnetic run in fifty ended in another state."}, "notes": ["A learned potential took the relaxation's first steps, and DFT finished it. No distortion of lower symmetry was looked for, except any that an order of spins or orbitals brings, so the crystal may be unstable against one.", "The values with spin–orbit coupling rest on a further run, with no atom moved. All the others leave it out.", "The hull is built from a list of measured and predicted phases of these elements, in the same method. Most of those were relaxed by a learned potential and then loosely by DFT, which in a few left the potential's cell as it was.", "In our tests the cohesive energies of 22 transition metals missed by 0.4 eV per atom on average, and a compound carries its elements' errors in proportion.", "The states at the Fermi level are averaged over about 0.1 eV.", "The formation energy is relative to double hcp La, fcc Ir and fcc Al."], "values": {"formation_energy_eV_per_atom": -0.793, "energy_above_hull_meV_per_atom": 78, "cohesive_energy_eV_per_atom": 5.35, "band_gap_eV": 0.0, "states_at_fermi_level_per_eV_per_atom": 0.67, "unenhanced_sommerfeld_coefficient_mJ_per_K2_per_mol_of_atoms": 1.58, "density_g_per_cm3": 7.43, "volume_Å3_per_atom": 21.5, "magnetic_order": "none", "formation_energy_with_spin_orbit_eV_per_atom": -0.792, "band_gap_with_spin_orbit_eV": 0.0, "states_at_fermi_level_with_spin_orbit_per_eV_per_atom": 0.66, "dimensions_of_bonding": 3, "is_polar": false, "nearest_neighbours_Å": {"Ir–Al": 2.52, "La–Al": 3.27}, "neighbours": {"La": "8 Al (6 at 3.27 and 2 at 3.35 Å) and 6 Ir at 3.69 Å", "Ir": "6 Al at 2.52 Å and 6 La at 3.69 Å [icosahedron]", "Al": "3 Ir at 2.52 Å, 3 Al at 2.72 Å and 4 La (3 at 3.27 and 1 at 3.35 Å)"}, "lowest_mixture_of_other_formulas": [{"formula": "La2Ir3Al9", "space_group": "Cmcm", "share_of_atoms": 0.636, "formation_energy_eV_per_atom": -0.887, "structure_is_from": "the Materials Project"}, {"formula": "La5Ir3Al2", "space_group": "I2_13", "share_of_atoms": 0.227, "formation_energy_eV_per_atom": -0.77, "structure_is_by_analogy": true}, {"formula": "LaIrAl", "space_group": "Pnma", "share_of_atoms": 0.136, "formation_energy_eV_per_atom": -0.888, "structure_is_by_analogy": true}], "energy_above_that_mixture_meV_per_atom": 67}, "structure": {"cell": {"a": 4.244, "c": 16.545}, "sites": [["La", "3a", 0, 0, 0], ["Ir", "3b", 0, 0, 0.5], ["Al", "6c", 0, 0, 0.2024]], "relaxed_in": "r²SCAN", "before_relaxation": {"source": "a calculated one from the Alexandria database", "space_group": "R-3m", "cell": {"a": 4.257, "c": 16.484}, "sites": [["La", "3a", 0, 0, 0], ["Ir", "3b", 0, 0, 0.5], ["Al", "6c", 0, 0, 0.2046]]}}, "notes_on_the_results": {"notes": ["The crystal lies 78 meV per atom above another structure of this formula, one built by analogy with a form of LaIrIn₂, in space group Cmcm. That structure has a formation energy of −0.871 eV per atom and 21.0 Å³ per atom, and is listed with 8 atoms in its primitive cell. On its own mesh of k-points, that structure's gap is zero in r²SCAN.", "No lower state came from starting with parallel or opposed spins."]}, "run_times": {"relaxation_and_ground_state": ["The learned potential PET-MAD, first guess at the structure, which DFT may not use (4 atoms): 16 s on 4 vCPUs (AMD EPYC).", "r²SCAN single point, 7 runs: from 7 s (4 atoms, 500 k-points, light settings) to 31 s (8 atoms, 392 k-points, spin-polarised, light settings) on 4 vCPUs (Intel Xeon), summing to 95 s.", "r²SCAN single point, 2 runs (8 atoms, spin-polarised, light settings): 15 s (392 k-points) and 16 s (250 k-points) on 16 vCPUs (Intel Xeon).", "r²SCAN relaxation (4 atoms, 500 k-points, 5 steps): 17 s on 4 vCPUs (Intel Xeon).", "r²SCAN relaxation (4 atoms, 2,560 k-points, 5 steps): 13 s on 16 vCPUs (Intel Xeon).", "r²SCAN single point with band energies (4 atoms, 675 k-points, bands at 264 k-points): 14 s on 4 vCPUs (Intel Xeon).", "r²SCAN single point with density of states (4 atoms, 2,000 k-points): 21 s on 4 vCPUs (Intel Xeon).", "r²SCAN+SOC single point with density of states (4 atoms, 2,000 k-points): 22 s on 16 vCPUs (Intel Xeon).", "Together these used 28 vCPU-minutes."]}}